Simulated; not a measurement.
{"formula": "MnTa3Te8", "space_group": "R3m", "property": "orbital make-up of the electronic states", "method": {"name": "r²SCAN+rVV10, with Löwdin's projections of the states", "program": "our DFT code", "known_error": "In our tests on 61 crystals, our DFT code and VASP agreed within 0.05 eV on a centre and 1 point on a share nine times in ten, but another choice of orbitals often changes a share by 10 to 60% of itself, and typically moves a centre by 0.1 eV, or by 0.3 for an early metal's d and 0.7 for a metal's p."}, "notes": ["Our DFT code projects the states on free atoms' orbitals, made orthogonal by Löwdin's method, and our own script averages over energy, so counts and shares are approximate.", "A shell's centre is the mean energy of the middle 80% of its filled states, over all its element's atoms, and its marks are the means around their 10% and 90% points. Its count includes its share of the bonds, so a formally empty shell has one too.", "Energies are from the Fermi level, and states are counted down to −12 eV, or −17 for Ta 5d, Te 5s and Te 5p. A shell may have gaps between its marks, so its centre is a mean and needn't be a level. Weight in a distant band can pull a mark far out, and the centre too.", "Densities of states are of both spins, and are converged to about 5%, except beside narrow peaks and in dips. Those at the Fermi level are averaged over about 0.1 eV, so beside a steep edge they take in its tail.", "The rest of the states lies in shells that aren't named, such as most elements' outer s, or in no orbital, as between the atoms. Most metals' empty p shells aren't projected on, so their neighbours' counts and shares take in part of that weight.", "These states are calculated without spin–orbit coupling, which would split Ta 5d and Te 5p.", "The remaining notes are on the crystal's structure and ground state.", "r²SCAN+rVV10 can give a metal moments that are too large, or that the real one lacks, and can choose the wrong order."], "caution": "The crystal's structure or ground state is in some doubt; see the notes after the results.", "values": {"filled_shells": {"Mn 3d": {"electrons_per_atom": 5.6, "centre_eV": -2.87, "lower_mark_eV": -4.4, "upper_mark_eV": -1.1}, "Ta 5d": {"electrons_per_atom": 4.0, "centre_eV": -2.41, "lower_mark_eV": null, "upper_mark_eV": -0.4}, "Te 5s": {"electrons_per_atom": 1.8, "centre_eV": -11.3, "lower_mark_eV": -12.4, "upper_mark_eV": -7.3}, "Te 5p": {"electrons_per_atom": 4.3, "centre_eV": -2.93, "lower_mark_eV": -5.1, "upper_mark_eV": -1.0}}, "states_at_the_fermi_level_per_eV_per_atom": 0.41, "mean_states_per_eV_per_atom_in_ranges_from_the_fermi_level": {"−1.5 to 0 eV": 0.72, "−0.3 to 0 eV": 0.45, "0 to 0.3 eV": 0.43, "0 to 1.5 eV": 0.31}, "shares_at_the_fermi_level_percent": {"Ta 5d": 61, "Te 5p": 28, "Mn 3d": 4, "Te 5s": 1, "the rest": 6}, "states_at_the_fermi_level_per_eV_per_atom_of_its_element": {"Mn 3d": 0.21, "Ta 5d": 1.0, "Te 5s": 0.008, "Te 5p": 0.17}}, "structure": {"cell": {"a": 3.712, "c": 82.105}, "sites": [["Mn", "3a", 0, 0, 0], ["Ta", "3a", 0, 0, 0.2521], ["Ta", "3a", 0, 0, 0.5004], ["Ta", "3a", 0, 0, 0.7487], ["Te", "3a", 0, 0, 0.145], ["Te", "3a", 0, 0, 0.189], ["Te", "3a", 0, 0, 0.3933], ["Te", "3a", 0, 0, 0.4373], ["Te", "3a", 0, 0, 0.6471], ["Te", "3a", 0, 0, 0.6862], ["Te", "3a", 0, 0, 0.8967], ["Te", "3a", 0, 0, 0.9407]], "relaxed_in": "r²SCAN+rVV10", "starting_structure": "a calculated one, made by putting other elements into a structure from the Materials Project or the Crystallography Open Database and relaxing it with the learned potential PET-OMat"}, "ground_state": {"method": "r²SCAN+rVV10", "program": "our DFT code", "energy_above_hull_meV_per_atom": 43, "magnetic_order": "ferrimagnetic"}, "notes_on_the_results": {"notes": ["Part of Ta 5d lies far down, among the s bands, which pull its lower mark down to −7.0 eV, so that isn't given as a value.", "Within 1.5 eV of the Fermi level the density of states, per eV and atom and averaged over about 0.1 eV, is highest (1.33) at −1.45 eV. Within 1.5 eV of the Fermi level it is lowest (0.19) at +1.15 eV.", "The remaining notes are on the crystal's structure and ground state.", "In its magnetic order, a distortion shifts atoms by up to 0.03 Å, which is averaged out in the structure that is given.", "Spin–orbit coupling takes the ground state's density of states at the Fermi level from 0.41 to 0.53 per eV per atom."]}, "run_times": {"this_property": ["Our DFT code, r²SCAN+rVV10 single point with density of states (48 atoms, 90 k-points, 270-point k-mesh for the density of states, spin-polarised): 3.4 h on 16 vCPUs (AMD EPYC).", "Our DFT code, r²SCAN+rVV10 single point with density of states (48 atoms, 216 k-points, 270-point k-mesh for the density of states, spin-polarised): 2.4 h on 32 vCPUs (AMD EPYC).", "Together these used 130 vCPU-hours."]}}